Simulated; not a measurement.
{"formula": "Sr4Se3S", "space_group": "P4/mmm", "property": "point defect", "of": {"defect": "La on Sr's site", "site": ["Sr", "1a", 0, 0, 0]}, "method": {"name": "HSE06 supercell at one k-point, with the atoms held where r²SCAN+rVV10 left them after a search in PBEsol, and corrected for its size", "program": "VASP 6.6.1, with our DFT code for the band gap and the permittivities, and pydefect 0.10.1 for the correction"}, "notes": ["Charges from +1 to −3 were calculated, in a supercell of 48 atoms whose images lie 9.8 Å apart. There, at one mean-value k-point, away from Γ, VASP relaxed 20 defect structures with PBEsol, and then, with r²SCAN+rVV10, the best at each charge that the defect held. A relaxation stops, often at its first step in the second functional, once it is predicted to gain under 4 meV more in the first or 8 meV in the second, and that gain is counted. One that runs out of steps may have up to 50 meV left. The size correction (after Kumagai and Oba) uses a static permittivity of 10.3 to 10.5 by axis. Of three sites it is on the one that is lowest at a charge of +1, by 0.02 and 0.03 eV in PBEsol. Its other charges were started only there, and on another site its levels may differ.", "Only the nearest neighbours are listed, so longer bonds may be left out.", "The remaining notes are on the crystal's structure and ground state.", "The gap in r²SCAN+rVV10 is typically 20 to 30% too narrow, by our tests."], "caution": "Some of these results are doubtful; see the notes after them.", "values": {"host_band_gap_eV": 3.1, "stable_charges": null, "transition_levels": [{"charges": "+1/0", "above_valence_band_eV": null, "below_conduction_band_eV": null}]}, "structure": {"cell": {"a": 4.377, "c": 12.371}, "sites": [["Sr", "1a", 0, 0, 0], ["Sr", "1b", 0, 0, 0.5], ["Sr", "2h", 0.5, 0.5, 0.2549], ["Se", "1c", 0.5, 0.5, 0], ["Se", "2g", 0, 0, 0.2516], ["S", "1d", 0.5, 0.5, 0.5]], "relaxed_in": "r²SCAN+rVV10", "starting_structure": "a calculated one from the Open Quantum Materials Database"}, "ground_state": {"method": "r²SCAN+rVV10", "program": "our DFT code", "energy_above_hull_meV_per_atom": 8, "magnetic_order": "none"}, "notes_on_the_results": {"notes": ["VASP then ran HSE06 on three of the defect's structures and on the perfect cell, with the atoms held. Those are the states that were stable in r²SCAN or might become so, with any other spin that lay lowest in PBEsol but that neither of the two could hold, and the hybrid hasn't tested any other charge. The valence-band top is the perfect cell's highest level, moved by r²SCAN's step from its k-point to the true top, and the gap of 3.1 eV is HSE06's by our DFT code.", "The study in r²SCAN has these doubts. At a charge of 0 the electron settles on La, whose empty 4f levels r²SCAN puts too low, so that charge's energy and levels aren't settled. The hybrid ran only on its structures, so a level beside a charge of 0 isn't settled here either.", "As the Fermi level rises through the gap, the defect's charge seems to go from +1 to 0. (+1/0) is shallow: no deeper state of its electron was found, and a hydrogen-like model with a calculated band mass of 0.39 free-electron masses binds it by roughly 0.049 eV. No negative state was found to be stable in the gap (but no starting structure put a second electron into the first one's distortion).", "Counting from the valence-band top, the study from r²SCAN+rVV10's energies, in the same gap, has (+1/0) at 2.82 eV. That study's energy at a charge of 0 isn't plain r²SCAN's, whose self-interaction tends to spread a carrier. The trapped electron's energy is taken from its orbital, as calculated in the same structure without that carrier. Not all of that study's levels are settled.", "At a charge of +1, it has 6 Se at 3.02 Å, where Sr had 6 Se at 3.10 Å.", "Where La has a partly filled d or f shell, its levels are less sure, since its structures and spins come from semilocal functionals, and a hybrid too can misplace such a shell. At a charge of −1 the extra electrons spread widely from each of the search's usual starting structures that settled in PBEsol, whose conduction band lies too low. So four distorted starting structures were relaxed again at a k-point where that band lies 0.36 eV higher. None gave a settled structure with those electrons localised in the gap. A DX centre isn't ruled out.", "HSE06 often makes so wide a gap too narrow, by a few tenths of an eV or, in the widest, by over 2 eV, so levels may lie further from one edge or both than is given, and one just inside the true gap may be missed.", "Another form of this crystal is 4 meV per atom lower, so this one may be unstable to a distortion that this supercell can't hold."], "on_the_method": {"known_error": "Twenty donors' levels were 0.13 eV from measured ones on average, but the eight deeper than 0.1 eV were 0.3 off and the worst 1.2."}}, "run_times": {"this_property": ["Our DFT code, r²SCAN single point, 2 runs (8 atoms): 12 s (36 k-points) and 19 s (144 k-points) on 4 vCPUs (Intel Xeon).", "Our DFT code, r²SCAN single point with band energies, 3 runs (8 atoms): from 10 s (36 k-points, bands at 8 k-points) to 16 s (36 k-points, bands at 40 k-points) on 4 vCPUs (Intel Xeon), summing to 39 s.", "Our DFT code, HSE06 single point (8 atoms, 36 k-points): 24 s on 16 vCPUs (Intel Xeon).", "Our DFT code, r²SCAN DFPT Γ-point phonons, permittivity and Born charges with their ground state (8 atoms, 72 k-points, further k-points of its own for the field's response): 55 s on 16 vCPUs (Intel Xeon).", "pydefect, finite-size charge corrections, 28 runs: 2 to 4 s each on 4 vCPUs, summing to 65 s.", "Its runs, timed or not, include those on the perfect crystal, and the semilocal search for the defect's structures."]}}